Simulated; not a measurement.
{"formula": "Cu11Mn13O32", "space_group": "C2/m", "property": "relaxed structure and formation energy", "method": {"name": "r²SCAN+U (U = 1.7 eV on Mn)", "program": "dft", "known_error": "On oxides and halides with a U in our tests, it missed measured formation enthalpies by 0.03 eV per atom and volumes by 1% on average. Its competing phases and elements may have used any of our builds. Put on one zero, their energies agreed within 0.13 meV per atom in nine of ten, but about one magnetic run in fifty ended in another state."}, "notes": ["A learned potential took the relaxation's first steps, and DFT finished it. No distortion of lower symmetry was looked for, except any that an order of spins or orbitals brings, so the crystal may be unstable against one.", "The hull is built from a list of measured and predicted phases of these elements, in the same method. Most of those were relaxed by a learned potential and then loosely by DFT, which in a few left the potential's cell as it was.", "The energies of the metals with a U, and of O₂, F₂ and Cl₂, each have a shift that is fitted to measured formation enthalpies.", "The states at the Fermi level are averaged over about 0.1 eV.", "A label such as Cu1 counts that element's sites, in the structure's order.", "The formation energy is relative to fcc Cu, Mn's fitted energy and O₂'s fitted energy.", "r²SCAN binds monovalent Cu in oxides too weakly against divalent Cu and the metal, by about 0.1 eV for each Cu atom in our test against measurement. So it makes Cu₂O unstable against CuO and Cu, though the real one is stable.", "r²SCAN+U can choose the wrong magnetic order, or give one to a crystal that really has none."], "caution": "Some of these results are doubtful; see the notes after them.", "structure": {"cell": {"a": 10.393, "b": 5.778, "c": 19.392, "beta": 97.07}, "sites": [["Cu", "2a", 0, 0, 0], ["Cu", "4i", 0.1026, 0, 0.2841], ["Cu", "4i", 0.1487, 0, 0.4679], ["Cu", "4i", 0.3506, 0, 0.0337], ["Cu", "4i", 0.3746, 0, 0.6246], ["Cu", "4i", 0.4029, 0, 0.2189], ["Mn", "2d", 0, 0.5, 0.5], ["Mn", "4i", 0.1243, 0, 0.8757], ["Mn", "4i", 0.2502, 0, 0.7494], ["Mn", "8j", 0.1248, 0.249, 0.1246], ["Mn", "8j", 0.1246, 0.25, 0.6248], ["O", "4i", 0.0702, 0, 0.1811], ["O", "4i", 0.0674, 0, 0.6803], ["O", "4i", 0.1838, 0, 0.0707], ["O", "4i", 0.1825, 0, 0.5696], ["O", "4i", 0.3196, 0, 0.9312], ["O", "4i", 0.3171, 0, 0.43], ["O", "4i", 0.43, 0, 0.8193], ["O", "4i", 0.4326, 0, 0.32], ["O", "8j", 0.0416, 0.271, 0.4328], ["O", "8j", 0.0439, 0.2287, 0.9297], ["O", "8j", 0.2047, 0.2253, 0.8184], ["O", "8j", 0.2089, 0.2712, 0.3174]], "relaxed_in": "r²SCAN+U (U = 1.7 eV on Mn)", "before_relaxation": {"source": "a calculated one from the Materials Project", "space_group": "C2/m", "cell": {"a": 10.514, "b": 5.918, "c": 19.682, "beta": 97.43}, "sites": [["Cu", "2a", 0, 0, 0], ["Cu", "4i", 0.1009, 0, 0.2833], ["Cu", "4i", 0.1506, 0, 0.4674], ["Cu", "4i", 0.3488, 0, 0.0336], ["Cu", "4i", 0.375, 0, 0.6243], ["Cu", "4i", 0.4029, 0, 0.2191], ["Mn", "2d", 0, 0.5, 0.5], ["Mn", "4i", 0.1249, 0, 0.8757], ["Mn", "4i", 0.2509, 0, 0.7494], ["Mn", "8j", 0.1243, 0.2498, 0.1243], ["Mn", "8j", 0.1243, 0.2497, 0.6244], ["O", "4i", 0.0675, 0, 0.1807], ["O", "4i", 0.0685, 0, 0.6809], ["O", "4i", 0.1812, 0, 0.0684], ["O", "4i", 0.1846, 0, 0.5694], ["O", "4i", 0.3183, 0, 0.9321], ["O", "4i", 0.3196, 0, 0.4326], ["O", "4i", 0.4302, 0, 0.8184], ["O", "4i", 0.4345, 0, 0.3202], ["O", "8j", 0.0451, 0.2696, 0.434], ["O", "8j", 0.0485, 0.2299, 0.9309], ["O", "8j", 0.2027, 0.2258, 0.8174], ["O", "8j", 0.2062, 0.2707, 0.3166]]}}, "values": {"formation_energy_eV_per_atom": -1.509, "energy_above_hull_meV_per_atom": 20, "band_gap_eV": 0.0, "states_at_fermi_level_per_eV_per_atom": 0.25, "unenhanced_sommerfeld_coefficient_mJ_per_K2_per_mol_of_atoms": 0.59, "density_g_per_cm3": 5.53, "volume_Å3_per_atom": 10.32, "magnetic_order": "ferrimagnetic", "kind_of_order_is_decided_in_this_method": false, "net_moment_μB_per_formula_unit": 38.0, "dimensions_of_bonding": 3, "is_polar": false, "nearest_neighbours_Å": {"Mn–O": 1.92, "Cu–O": 1.95}, "neighbours": {"Cu1 and Cu5": "6 O at 1.99 to 2.21 Å [CuO₆ octahedron, uneven bonds, angles 80 to 100°]", "Cu2, Cu3, Cu4 and Cu6": "4 O at 1.95 to 2.02 Å [CuO₄ tetrahedron, angles 103 to 112°]", "Mn1": "6 O (4 at 1.94 and 2 at 2.20 Å) [MnO₆ octahedron, uneven bonds, angles 80 to 100°]", "Mn2 and Mn3": "6 O at 1.93 to 2.19 Å [MnO₆ octahedron, uneven bonds, angles 81 to 100°]", "Mn4 and Mn5": "6 O at 1.92 to 1.98 Å [MnO₆ octahedron, angles 83 to 97°]", "O1, O2, O5 and O6": "3 Mn (2 at 1.93 to 1.94 and 1 at 2.18 to 2.20 Å) and 1 Cu at 1.97 to 1.98 Å", "O3": "2 Mn at 1.92 Å and 2 Cu at 1.96 and 2.21 Å", "O4, O8, O9, O10 and O12": "2 Mn at 1.93 to 1.95 Å and 2 Cu at 1.95 to 2.15 Å", "O7": "3 Mn (2 at 1.94 and 1 at 2.17 Å) and 1 Cu at 1.97 Å", "O11": "3 Mn (1 at 1.96, 1 at 1.97 and 1 at 1.98 Å) and 1 Cu at 2.02 Å"}, "shortest_distances_of_other_pairs_Å": {"Cu–Mn": 2.87, "Mn–Mn": 2.88, "Cu–Cu": 3.38}, "lowest_mixture_of_other_formulas": [{"formula": "CuMn4O8", "space_group": "Pmn2_1", "share_of_atoms": 0.348, "formation_energy_eV_per_atom": -1.756, "structure_is_from": "our own calculations"}, {"formula": "CuO", "space_group": "C2/c", "share_of_atoms": 0.339, "formation_energy_eV_per_atom": -0.845, "structure_is_from": "the Materials Project"}, {"formula": "Mn2O3", "space_group": "Pbca", "share_of_atoms": 0.312, "formation_energy_eV_per_atom": -2.018, "structure_is_from": "the Materials Project"}], "energy_above_that_mixture_meV_per_atom": 20}, "notes_on_the_results": {"notes": ["Through its 4 to 6 O, each Cu shares edges with 0 to 6 Mn, and corners with 1 to 6 Cu (Cu–O–Cu 116 to 123°) and 0 to 11 Mn. Through their 6 O, Mn1 and Mn5 each share edges with 2 Cu and 4 Mn, and corners with 6 Cu. Through their 6 O, Mn2 to Mn4 each share edges with 1 Cu and 5 Mn, and corners with 6 Cu.", "No other structure of this formula was found to lie lower.", "Occupations of the d shells' natural orbitals, out of 1 for each spin, with U = 1.7 eV on Mn: Mn1, majority 0.99 × 3, 0.96, 0.53 and minority 0.24, 0.16, 0.08, 0.06 × 2; Mn2, majority 1.00, 0.99 × 2, 0.96, 0.53 and minority 0.23, 0.16, 0.08, 0.06, 0.05; Mn3, majority 0.99 × 3, 0.95, 0.53 and minority 0.23, 0.16, 0.08, 0.06, 0.05; Mn4, majority 0.99 × 3, 0.60, 0.57 and minority 0.29, 0.26, 0.11, 0.10 × 2. Other sites are left out.", "The electrons with a U may settle in several states, and this is the lowest that a search found in this cell.", "The crystal comes out as a metal with its U, which suits insulators: a U favours moments, and an order of charges or orbitals that would open a gap can be missed."]}, "run_times": {"relaxation_and_ground_state": ["The learned potential PET-OMat, first guess at the structure, which DFT may not use (56 atoms): 13 s on 4 vCPUs (Intel Xeon).", "r²SCAN+U single point (56 atoms, 16 k-points, spin-polarised): 4.3 min on 4 vCPUs (Intel Xeon 6975P-C).", "r²SCAN+U single point, 63 runs (56 atoms, 60 k-points, spin-polarised, light settings): 73 s to 18 min each on 16 vCPUs, summing to 7.1 h.", "r²SCAN+U single point, 4 runs (56 atoms, 60 k-points, spin-polarised, light settings): 12 to 22 min each on 32 vCPUs (Intel Xeon), summing to 67 min.", "r²SCAN+U search for the lowest filling of the orbitals (56 atoms, 9 k-points, spin-polarised, light settings): 13 min on 4 vCPUs (AMD EPYC 7571).", "r²SCAN+U search for the lowest filling of the orbitals (56 atoms, 9 k-points, spin-polarised, light settings): 76 s on 16 vCPUs (Intel Xeon).", "r²SCAN+U single point, 5 runs (56 atoms, 16 k-points, spin-polarised): 43 s to 4.0 min each on 4 vCPUs, summing to 9.3 min.", "r²SCAN+U single point, 27 runs (spin-polarised): from 10 s (56 atoms, 12 k-points, light settings) to 3.0 min (112 atoms, 30 k-points, light settings) on 16 vCPUs, summing to 37 min.", "r²SCAN+U single point (56 atoms, 160 k-points, spin-polarised): 8 s on one H100 GPU.", "r²SCAN+U relaxation (56 atoms, 80 k-points, spin-polarised, 12 steps): 15 s on one H100 GPU.", "r²SCAN+U relaxation, 2 runs (56 atoms, 80 k-points, spin-polarised): 5.0 min (8 steps) and 7.7 min (9 steps) on 16 vCPUs (Intel Xeon).", "r²SCAN+U single point, with its SCF unconverged, 3 runs (56 atoms, 60 k-points, spin-polarised, light settings): 3.8 to 40 min each on 16 vCPUs, summing to 60 min.", "r²SCAN+U single point with band energies, 3 runs (56 atoms, 160 k-points, spin-polarised): from 1.7 min (bands at 70 k-points) to 5.4 min (bands at 71 k-points) on 16 vCPUs, summing to 9.4 min.", "Together these used 183 vCPU-hours and 23 s of an H100."]}}